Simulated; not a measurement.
{"formula": "ZnCo2O4", "space_group": "Fd-3m", "property": "a calculation that gave no result", "of": "a U for most anions' p and metals' d shells, and the gap", "method": {"name": "ACBN0, starting from the crystal as relaxed in r²SCAN+U (U = 2.3 eV on Co)", "program": "Octopus 16.4", "in_general": "ACBN0 gives most anions' p shells and most metals' filled or filling d shells a U, from their Hartree–Fock energy, self-consistently in PBEsol without spin–orbit coupling. Its orbitals aren't orthogonalised, which can change gaps by 1 eV. A magnet starts from its ground state's order, and its orbitals' states aren't searched. On 67 crystals, four magnetic, our tests missed measured gaps by 0.5 eV on average, and by up to 2.4. Our own scripts read the gaps from them."}, "notes": ["Its times may leave out other runs that it had begun."], "structure": {"origin_choice": 2, "cell": {"a": 8.068}, "sites": [["Zn", "8a", 0.125, 0.125, 0.125], ["Co", "16d", 0.5, 0.5, 0.5], ["O", "32e", 0.2638, 0.2638, 0.2638]], "relaxed_in": "r²SCAN+U (U = 2.3 eV on Co)", "starting_structure": "a calculated one from the Materials Project"}, "notes_on_the_results": {"notes": ["With ACBN0's U's the electrons did not reach self-consistency."]}, "run_times": {"this_calculation": ["Octopus, PBEsol ACBN0 self-consistent DFT+U ground state, with its SCF unconverged (14 atoms, 4×4×4 k-mesh, 34×34×34 real-space grid): 2.0 h on 16 vCPUs (AMD EPYC)."]}}